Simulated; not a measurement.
{"formula": "Ce2Ir2Pb", "space_group": "P4/mbm", "property": "electric field gradients and quadrupole couplings", "method": {"name": "r²SCAN", "program": "dft", "known_error": "These runs use's own PAW data, which differ from the ground state's."}, "notes": ["The gradients are for atoms at rest. Vzz is the tensor's principal value of largest size. A coupling is the size of eQVzz/h, for the isotope's tabulated quadrupole moment Q (Stone, IAEA, INDC(NDS)-0833, 2021).", "Spin–orbit coupling is left out, which can move the gradients at and beside Ce, Ir and Pb. In our tests it moved some heavy elements' by next to nothing, and Bi's in Bi₂Se₃ by over half.", "We haven't compared a gradient at Pb with measurement, so the known error doesn't cover it.", "The remaining notes are on the crystal's structure and ground state.", "r²SCAN leaves the 4f electron of trivalent Ce at the Fermi level, which can make an insulator a metal. A partly filled 4f shell has several states in r²SCAN, and a calculation can end in one that is up to 0.1 eV per atom above the lowest."], "caution": "Some of these results are doubtful; see the notes after them.", "structure": {"cell": {"a": 7.785, "c": 3.664}, "sites": [["Ce", "4g", 0.1707, 0.6707, 0], ["Ir", "4h", 0.3682, 0.8682, 0.5], ["Pb", "2b", 0, 0, 0.5]], "relaxed_in": "r²SCAN", "starting_structure": "a calculated one from the Alexandria database"}, "values": {"sites": {"Ce": {"Vzz_1e21_V_per_m2": null}, "Ir": {"Vzz_1e21_V_per_m2": 26.8, "asymmetry": 0.34, "Vzz_axis": "along c", "isotope": "191Ir", "quadrupole_coupling_size_MHz": 528, "highest_NQR_line_MHz": 269}, "Pb": {"Vzz_1e21_V_per_m2": 13.1, "asymmetry": 0.0}}}, "ground_state": {"method": "r²SCAN", "program": "dft", "energy_above_hull_meV_per_atom": 3, "magnetic_order": "none"}, "notes_on_the_results": {"notes": ["In 10²¹ V/m², Vzz comes out as +7.2 (asymmetry 0.50) at Ce. That isn't given as a value, since the f shell may be partly filled, and this calculation can't be relied on for which of its orbitals are filled.", "By Löwdin's projections in the DFT code, Ir's d orbitals hold 8.04 electrons, and dxy + dx²−y² − (dxz + dyz)/2 − dz² is −0.01, with z along the axis of Vzz. These counts move charge from anions to cations, so they compare only between sites with like neighbours, and to about 0.03 electron. A positive imbalance makes Vzz more positive, but uneven p orbitals, which aren't counted, often outweigh it.", "The gradient at Ir is less sure than the known error says.", "At Pb, a coarser mesh of k-points may change the gradient by up to a quarter, or by 0.04 × 10²¹ V/m² where it is small."]}, "run_times": {"this_property": ["r²SCAN single point with electric field gradients (10 atoms, 1,782 k-points): 2.0 min on 4 vCPUs (Intel Xeon).", "r²SCAN single point with electric field gradients on a coarser k-mesh as a check (10 atoms, 768 k-points): 2.1 min on 4 vCPUs (Intel Xeon).", "r²SCAN single point (10 atoms, 400 k-points): 1.7 min on 4 vCPUs (Intel Xeon).", "Together these used 23 vCPU-minutes."]}}